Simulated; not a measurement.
{"material": "Im-3m Na(100) on P4/mmm MnPt(001)", "family": "joints between two conductors", "design": {"substrate": "MnPt", "film": "Na", "fit": 1}, "method": "One abrupt interface between two stoichiometric slabs in vacuum, at 0 K, with the film strained to the substrate. Indices are on the axes of each space group's standard setting. Each crystal was relaxed beforehand in r²SCAN+rVV10 in VASP. The learned potential PET-MAD ranked its faces and endings, and with D3 chose the arrangement, and but for magnetic metals and some other magnets set the film's thinning and inner displacements and each slab's far face, which DFT holds as they are. r²SCAN+rVV10 in our DFT code (PAW, 480 eV, dipole correction) relaxed up to 6 Å on each side of the interface, and the same atoms of each slab alone, for up to three pairs of endings. The values are those of the pair with the highest work of separation less the cost of its two cuts, which is the potential's less what the bare slabs gain in DFT.", "check_against_measurements": {"summary": "The works were compared with published values for 30 pairs. The 6 pairs of solid elements, whose values rest on estimated surface energies, were 0.27 J/m² off (root mean square), but the 24 of a metal on a carbide, nitride or boride, mostly measured as liquid drops and then raised by 28% (the median by which the solid metals' calculated surface energies exceed their liquids' measured surface tensions), were 1.3 J/m² too high on average, and their differences hardly beat predicting none (1.15 against 1.26 J/m²). The work functions of 41 faces, nearly all of elements, were 0.31 eV off, and 0.11 eV too low on average. Works between other compounds, and the distance, are unchecked. About a fifth of the library was added after this comparison: most of its magnets, ordered alloys and semimetals, every crystal of over 24 atoms, and those with Pr, Nd or a noble gas.", "properties": {"work of separation": {"bar": "missed, with an error in a change of 1.18 J/m², against a bar of 0.45 and 1.44 for predicting no change", "least_change_taken_as_resolved": "1.45 J/m²"}, "contact potential": {"bar": "missed, with an error in a change of 0.41 eV, against a bar of 0.30 and 0.82 for predicting no change", "least_change_taken_as_resolved": "0.45 eV"}}}, "warnings": ["r²SCAN often makes a magnetic metal's moments too large, as it may MnPt's.", "Nothing tests how far the two crystals would react in time, or whether this interface could be grown. Other faces, endings or oxygen contents can give very different values."], "caution": "Some of these results are doubtful; see the notes after them.", "substrate": {"formula": "MnPt", "space_group": "P4/mmm", "lattice_lengths_A": [2.826, 2.826, 3.649], "face": "(001)", "cells_in_the_ending": 1, "outer_planes_before_relaxing": "Pt₂, Mn₂ at 1.8 Å", "on_the_relaxed_bare_face": "each element's outermost atom lies at a depth of 0.0 Å for Pt and 1.7 Å for Mn", "bare_work_function_eV": 5.15}, "film": {"formula": "Na", "space_group": "Im-3m", "lattice_lengths_A": [4.183, 4.183, 4.183], "face": "(100)", "cells_in_the_ending": 1, "outer_planes_before_relaxing": "Na, Na at 2.1 Å", "note": "The lattice lengths are the unstrained crystal's, and the bare levels the strained film's.", "bare_work_function_eV": 2.67}, "fit": "1 cell of Na(100) on 1 of MnPt(001), with [010] along [110], in 16.0 Å² and 22 atoms; the film is strained by −4.5% and −4.5% in the plane and +7.7% along its normal", "values": {"work_of_separation_J_per_m2": 1.95, "shortest_distance_across_A": 2.87, "contact_potential_eV": -2.49}, "standard_errors": {}, "definitions": {"work_of_separation_J_per_m2": "The energy to part the interface into two relaxed slabs, with the film still strained.", "shortest_distance_across_A": "The shortest distance between an atom of the substrate and one of the film.", "contact_potential_eV": "The film's work function less the substrate's, on the bare faces that join."}, "search": ["the learned potential PET-MAD, with D3's dispersion, relaxed 32 placings of 2 pairs of endings, and has a work of separation of 2.00 J/m² for this one", "MnPt ends, before relaxing and in one cell of its face, in Pt₂, Mn₂ at 1.8 Å", "the potential has no spin, and was given V in place of Mn", "in the search, magnetic MnPt kept its bulk's structure throughout"], "other_endings": ["in the same DFT with MnPt ending in Mn₂, Pt₂ at 1.8 Å, which ranks 0.90 J/m² behind: contact potential −1.82 eV and work of separation 1.21 J/m², with a bare work function of 4.49 eV for MnPt and Na–Mn nearest across (its joined cell's furthest atom, of Na, moved 0.41 Å)"], "bonding": "shortest distance across 2.87 Å (Na–Pt, the film's atom first); contacts within 1.17 times their covalent radii and 0.7 Å of both atoms' shortest: Na–Pt 50.1 per nm² at 2.87–3.05 Å", "magnetism": ["bulk MnPt is antiferromagnetic, with 4.0 µB on Mn, which came lowest from 6 collinear starts in VASP's r²SCAN before it was relaxed, by 72 meV for each magnetic atom; longer and non-collinear orders weren't tried, and the real crystal's may differ", "in our DFT code's spheres, which differ from VASP's, its magnetic atoms nearest the interface have 4.0 µB on Mn, against 3.9 µB on Mn at the bare face; inside the slab they have 4.0 µB on Mn", "MnPt's cells are counted as magnetic ones, and its slab's moments needn't cancel", "with spins started as in the bulk, the joined cell has 0.0 µB, and its parts 0.0"], "moments_of_the_structures_atoms_bohr_magnetons": [4.26, -4.26, 0.0, 0.0, 4.02, -4.02, 0.0, 0.0, 4.02, -4.02, 0.0, 0.0, 3.96, -3.96, 0.0, 0.0, 0.0, -0.0, -0.01, -0.0, -0.0, 0.0], "structure": {"cell_A": [[3.996, 0.0, 0.0], [0.0, 3.996, 0.0], [0.0, 0.0, 38.4]], "symbols": "Mn Mn Pt Pt Mn Mn Pt Pt Mn Mn Pt Pt Mn Mn Pt Pt Na Na Na Na Na Na", "substrate_atoms": 16, "positions_from_the_learned_potential_A": [[0.0, 0.0, 6.78], [2.0, 2.0, 6.78], [2.0, 0.0, 8.6], [0.0, 2.0, 8.6], [0.0, 0.0, 10.43], [2.0, 2.0, 10.43], [2.0, 0.0, 12.25], [0.0, 2.0, 12.25], [0.0, 0.0, 14.08], [2.0, 2.0, 14.08], [2.0, 0.0, 15.9], [0.0, 2.0, 15.9], [0.0, 0.0, 17.73], [2.0, 2.0, 17.73], [2.0, 0.0, 19.55], [0.0, 2.0, 19.55], [2.31, 1.69, 31.62], [0.31, 3.68, 29.35], [2.32, 1.7, 27.11], [0.32, 3.69, 24.92], [2.01, 1.99, 21.9], [4.0, 0.01, 21.64]], "relaxed_positions_A": [[0.0, 0.0, 6.78], [2.0, 2.0, 6.78], [2.0, 0.0, 8.6], [0.0, 2.0, 8.6], [0.0, 0.0, 10.43], [2.0, 2.0, 10.43], [2.0, 0.0, 12.25], [0.0, 2.0, 12.25], [0.0, 0.0, 14.08], [2.0, 2.0, 14.08], [2.0, -0.0, 15.89], [0.0, 2.0, 15.89], [0.0, 0.0, 17.77], [2.0, 2.0, 17.78], [2.0, -0.0, 19.49], [0.0, 2.0, 19.49], [2.31, 1.68, 31.68], [0.31, 3.68, 29.41], [2.32, 1.69, 27.17], [0.32, 3.69, 24.89], [2.01, 1.99, 21.78], [3.99, 0.01, 21.55]], "largest_force_eV_per_A": 0.057}, "notes_on_the_results": {"warnings": ["The joined cell has rearranged, moving an atom of Na in Na by 1.2 Å, and another search could end elsewhere."]}, "run_times": ["structure search with the learned potential PET-MAD and D3 (22 atoms): 72 s on 16 vCPUs (AMD EPYC).", "r²SCAN+rVV10 relaxation of a slab in our DFT code, 5 runs (6 to 22 atoms): 32 to 101 s each on 16 vCPUs (AMD EPYC, Intel Xeon).", "r²SCAN+rVV10 single point of a slab in our DFT code, 5 runs (6 to 22 atoms): 4 to 151 s each on 16 vCPUs (AMD EPYC, Intel Xeon)."]}